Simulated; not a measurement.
{"formula": "WCrP2", "space_group": "Imm2", "property": "magnetocrystalline anisotropy and orbital moments", "method": {"name": "r²SCAN with spin–orbit coupling, in the projected form, by second variation, summed by tetrahedra", "program": "dft", "known_error": "On 20 ferromagnetic metals in our tests, given their measured structures and orders, it had the measured easy direction for 16 and the anisotropy constant within a factor of two for 10, but another order can reverse its sign. r²SCAN has no unique form for spins that can tilt. On 60 random magnets with small cells, in the DFT code but with smearing, older PAW data and coarser k-meshes, the spin–orbit part in its multicollinear form, which we trust less, differed from the projected form's by a median of 21%, and had the other sign for 6. In the projected form, second variation came within 10% of self-consistent runs for 56 of the 58 of those that had both."}, "notes": ["With so heavy an element, second variation can be a third off a self-consistent result.", "The anisotropy is for 0 K, and includes the dipolar energy. We haven't tested the orbital moments against measurements.", "An element's sites are numbered as they come in the structure.", "The remaining notes are on the crystal's structure and ground state.", "r²SCAN puts the magnetic metals Cr, Fe and Co too low in energy beside many of their compounds, so one that has been made can seem unstable, most of all where that element is among its competing phases.", "r²SCAN can give a metal moments that are too large, or that the real one lacks, and can choose the wrong order."], "structure": {"cell": {"a": 3.216, "b": 3.192, "c": 10.755}, "sites": [["W", "2a", 0, 0, 0], ["Cr", "2b", 0, 0.5, 0.2585], ["P", "2a", 0, 0, 0.5928], ["P", "2b", 0, 0.5, 0.8294]], "relaxed_in": "r²SCAN", "starting_structure": "a calculated one from the Alexandria database"}, "values": {"anisotropy_constant_MJ_per_m3": 1.4, "anisotropy_energy_meV_per_magnetic_atom": 0.48, "easy_axis": "b", "hard_axis": "a", "direction_is_clear_of_the_k_point_error": true, "orbital_moments_μB": {"spins along b": {"Cr": 0.034, "P1": -0.002, "P2": -0.002}, "spins along c": {"Cr": 0.03, "P1": 0.003, "P2": -0.002}}}, "ground_state": {"method": "r²SCAN", "program": "dft", "energy_above_hull_meV_per_atom": 91, "magnetic_order": "antiferromagnetic"}, "notes_on_the_results": {"notes": ["In the calculated order, spins are parallel out to 4.53 Å, and opposed in all of the Cr–Cr pairs at 5.84 Å and in none at 6.38 Å. The real crystal's pattern can be another.", "Spin–orbit coupling is added to the collinear state by second variation. In r²SCAN the spin moments within atomic spheres are Cr ±2.11, P2 ±0.11 μB.", "The easiest direction is b. Spins along c cost 0.48 meV per magnetic atom more, and along a, the hardest, 1.45. The barrier between the first two is K = 1.40 MJ/m³, to within about 0.14 from the k-points and how they are summed.", "In meV per magnetic atom, the energy along c less that along b is made of +0.391 from spin–orbit coupling in second variation with smearing, +0.046 from removing the smearing and +0.046 from the dipolar fields between the atoms (without a sample's shape). Half the change in each element's spin–orbit energy is W +0.318, Cr +0.048, P +0.001. That splits what two elements cause together equally between them, and would add up to the first part if second order were exact.", "Orbital moments are means over a site's atoms, projected on orthogonalised (Löwdin) atomic orbitals, in second variation, and positive where parallel to the atom's spin.", "The dipolar part is summed over the spin density of the run without spin–orbit coupling. It leaves out each atom's field on itself, taking an atom to be all the points that lie nearest to it. With touching spheres as the atoms, it would be +0.04 meV per magnetic atom, in place of +0.05.", "In its projected form, r²SCAN sees the spin density only along the direction that is being tested, so a tilt of the spins away from that direction has no exchange field.", "The finest k-mesh has 9,720 points. The directions' energies are summed on it by tetrahedra, which have no smearing but converge more slowly with the k-mesh. The density, the spin and orbital moments and the elements' shares have a Gaussian smearing of 0.1 eV. The PAW data and the cutoff, of 528 eV, are the defaults of the DFT code.", "The remaining notes are on the crystal's structure and ground state.", "The crystal lies 91 meV per atom above another structure of this formula, one from our own calculations in space group P6_3/mmc."]}, "run_times": {"this_property": ["r²SCAN single point (8 atoms, 360 k-points, spin-polarised): 21 s on 4 vCPUs (Intel Xeon).", "NumPy and SciPy, dipolar sum over the spin density: 2 s on 4 vCPUs (Intel Xeon).", "r²SCAN single point with force-theorem magnetic anisotropy, continued from the converged state, 2 runs (8 atoms, 360 k-points, spin-polarised): 3.6 min (2,880-point k-mesh for the non-self-consistent bands) and 13 min (9,720-point k-mesh for the non-self-consistent bands) on 4 vCPUs (Intel Xeon).", "Together these used 69 vCPU-minutes."]}}